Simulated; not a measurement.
{"formula": "CaAl2Si2O7(OH)2·H2O", "space_group": "Cmcm", "property": "relaxed structure and ground state", "method": {"name": "HSEsol", "program": "dft", "in_general": "The crystal is relaxed with density functional theory in a plane-wave PAW code, using HSEsol, a hybrid of PBEsol with a quarter of exact exchange at short range, with spin. DFT starts from a learned potential's guess (PET-MAD or PET-OMat) where that lies near the starting structure, and from the starting structure too where the guess goes far. A few collinear magnetic orders are tried wherever a moment survives, and the relaxation keeps the starting symmetry unless such an order lowers it. All this is at 0 K, for perfectly ordered crystals, without zero-point energy, spin–orbit coupling, a Hubbard U or long-range dispersion forces. Here r²SCAN relaxes each crystal first and searches its magnetic orders. HSEsol then relaxes it again on a coarser k-mesh, and its energy is corrected to the usual mesh by the change that r²SCAN shows between the two. In HSE06, where we tested it, that leaves an error of about 2 meV per atom in an insulator, and up to 20 in a metal. Where both functionals give a crystal no moments and a gap of over 0.15 eV, and r²SCAN shows that the coarser mesh displaces its structure, that is corrected in the same way.", "caveats": ["HSEsol keeps HSE06's screening length, which HSE06's authors chose partly by its agreement with 13 solids' measured band gaps, and this crystal may have been among them."]}, "structure": {"cell": {"a": 5.783, "b": 8.766, "c": 13.036}, "sites": [["Ca", "4c", 0, 0.1652, 0.25], ["Al", "8d", 0.25, 0.25, 0], ["H", "8f", 0, 0.0332, 0.5646], ["H", "8f", 0, 0.1628, 0.6872], ["Si", "8f", 0, 0.4822, 0.6324], ["O", "4c", 0, 0.4499, 0.25], ["O", "4c", 0, 0.8972, 0.25], ["O", "8f", 0, 0.142, 0.5526], ["O", "8f", 0, 0.3606, 0.0643], ["O", "16h", 0.2302, 0.3814, 0.6154]], "relaxed_in": "HSEsol", "starting_structure": "a measured one from the Crystallography Open Database", "before_relaxation": {"space_group": "Cmcm", "cell": {"a": 5.85, "b": 8.79, "c": 13.122}, "sites": [["Ca", "4c", 0, 0.1667, 0.25], ["Al", "8d", 0.25, 0.25, 0], ["H", "8f", 0, 0.0383, 0.561], ["H", "8f", 0, 0.1623, 0.6886], ["Si", "8f", 0, 0.4807, 0.6328], ["O", "4c", 0, 0.4504, 0.25], ["O", "4c", 0, 0.8899, 0.25], ["O", "8f", 0, 0.1382, 0.5477], ["O", "8f", 0, 0.3629, 0.0648], ["O", "16h", 0.2273, 0.3785, 0.617]]}}, "values": {"volume_Å3_per_atom": 8.69, "density_g_per_cm3": 3.16, "formation_energy_eV_per_atom": -2.552, "band_gap_eV": 7.22, "least_direct_gap_eV": 7.22, "magnetic_order": "none"}, "measured": ["Measured at 295 K: a = 5.850 Å, b = 8.790 Å and c = 13.122 Å (Kolesov et al., European Journal of Mineralogy, 2007; COD 9010839). The relaxed volume is 2.1% smaller. In the measured cell, the relaxed fractional coordinates put every atom within 0.08 Å of its measured place."], "notes_on_the_results": {"notes": ["Relaxed CaAl₂Si₂O₇(OH)₂·H₂O: space group Cmcm, 38 atoms in the primitive cell, 8.69 Å³ per atom, 3.16 g/cm³", "Neighbours: Ca has 8 O (6 at 2.35 to 2.50 and 2 at 2.97 Å) [4 more O at 3.45 to 3.54 Å]. Al has 6 O (2 at 1.86, 2 at 1.90 and 2 at 1.93 Å) [AlO₆ octahedron, angles 80 to 100°]. H1 has 1 O at 0.97 Å, and faces 2 O at 2.15 Å (O–H···O 131°). H2 has 1 O at 0.97 Å, and faces 1 O at 1.76 Å (O–H···O 141°). Si has 4 O (2 at 1.61 and 2 at 1.64 Å) [SiO₄ tetrahedron, angles 102 to 113°]. O1 has 2 Si at 1.64 Å (138° apart) and 1 Ca at 2.50 Å. O2 has 2 H at 0.97 Å (115° apart) and 1 Ca at 2.35 Å. O3 has 1 H at 0.97 Å and 2 Al at 1.86 Å (Al–O–Al 102°). O4 has 1 Si at 1.64 Å, 2 Al at 1.93 Å and 1 Ca at 2.97 Å. O5 has 1 Si at 1.61 Å, 1 Al at 1.90 Å (Si–O–Al 119°) and 1 Ca at 2.38 Å. The shortest Al–Al distance is 2.89 Å, Al–Si 3.04 Å, Si–Si 3.07 Å, Ca–Si 3.45 Å and Ca–Al 3.64 Å.", "Formation energy: −2.552 eV per atom, from fcc Ca (space group Fm-3m), fcc Al (space group Fm-3m), H₂ molecules, Si (space group Fd-3m) and O₂ molecules.", "Magnetism: no moments.", "r²SCAN had relaxed the crystal to 8.88 Å³ per atom.", "Band gap (HSEsol): 7.22 eV, direct, at Γ. On this structure r²SCAN's gap is 6.24 eV, and direct."]}, "run_times": {"this_calculation": ["The learned potential PET-MAD, first guess at the structure, which DFT may not use (38 atoms): 12 s on 4 vCPUs (Intel Xeon).", "r²SCAN single point, 2 runs (38 atoms): 6 s (12 k-points) and 21 s (30 k-points, spin-polarised) on 4 vCPUs (AMD EPYC).", "r²SCAN single point, 2 runs (38 atoms, 147 k-points): 25 to 34 s each on 16 vCPUs.", "r²SCAN relaxation (38 atoms, 30 k-points, 5 steps): 7 s on 16 vCPUs (AMD EPYC).", "HSEsol relaxation (38 atoms, 12 k-points, 9 steps): 7.1 min on 16 vCPUs (Intel Xeon).", "r²SCAN single point with band energies (38 atoms, 30 k-points, bands at 58 k-points): 14 s on 16 vCPUs (AMD EPYC).", "r²SCAN single point with band energies (38 atoms, 30 k-points, bands at 4 k-points): 11 s on 4 vCPUs (AMD EPYC).", "HSEsol single point (38 atoms, 32 k-points): 41 s on 16 vCPUs (AMD EPYC).", "Together these used 2.5 vCPU-hours."]}}